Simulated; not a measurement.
{"formula": "AuSeO3", "space_group": "P-1", "property": "point defect", "of": {"defect": "Cl on O's site", "site": ["O", "2i", 0.3893, 0.0554, 0.8208]}, "method": {"name": "r²SCAN+rVV10 supercell at one k-point, searched from several starting structures in PBEsol, relaxed in VASP, given its energies by single points in our DFT code, corrected for its size, and set against HSE06's band edges", "program": "VASP 6.6.1 for the supercells' structures, with our DFT code for their energies, our DFT code for the band edges and the permittivity, and pydefect 0.10.1 for the correction", "known_error": "Twenty donors' levels were 0.15 eV from measured ones on average, but the seven deeper than 0.1 eV were 0.4 off and the worst 1.4; formation energies were 0.5 eV off for Schottky and Frenkel pairs, nearly all in halides, and a like calculation of neutral oxygen vacancies was 0.8 eV off. All those tests but the oxygen vacancies' had VASP's energies for the supercells, and not our DFT code's. The cells weren't relaxed again in our DFT code, which would usually change the energies only slightly."}, "notes": ["Charges from +1 to −1 were calculated, in a supercell of 60 atoms whose images lie 9.7 Å apart. There, at one mean-value k-point, away from Γ, VASP relaxed 13 defect structures with PBEsol, and then, with r²SCAN+rVV10, the best at each charge that the defect held. A relaxation stops, often at its first step in the second functional, once it is predicted to gain under 4 meV more in the first or 8 meV in the second, and that gain is counted. One that runs out of steps may have up to 50 meV left. The size correction (after Kumagai and Oba) uses a static permittivity of 4.7 to 10.0 by axis. Of three sites it is on the one that is lowest at a charge of +1, by 0.13 and 0.44 eV in PBEsol. Its other charges were started only there, and on another site its levels may differ.", "Only the nearest neighbours are listed, so longer bonds may be left out.", "The remaining notes are on the crystal's structure and ground state.", "In our tests on compounds of Rh, Ir, Pd, Pt or Au with oxygen or a halogen, the gap in r²SCAN+rVV10 was typically 30 to 50% narrower than HSE06's, which may itself be too wide.", "With spin–orbit coupling a gap in r²SCAN+rVV10 is usually too narrow, so it needn't be nearer the real one than the gap without."], "caution": "Some of these results are doubtful; see the notes after them.", "structure": {"cell": {"a": 4.481, "b": 4.754, "c": 7.35, "alpha": 80.81, "beta": 79.92, "gamma": 87.64}, "sites": [["Au", "1a", 0, 0, 0], ["Au", "1b", 0, 0, 0.5], ["Se", "2i", 0.4573, 0.6063, 0.2477], ["O", "2i", 0.1781, 0.6284, 0.1081], ["O", "2i", 0.265, 0.663, 0.4571], ["O", "2i", 0.3893, 0.0554, 0.8208]], "relaxed_in": "r²SCAN+rVV10", "starting_structure": "a calculated one from the Alexandria database"}, "values": {"host_band_gap_eV": 2.28, "stable_charges": [1, 0, -1], "further_charges_may_be_stable": true, "transition_levels": [{"charges": "+1/0", "above_valence_band_eV": null, "below_conduction_band_eV": null}, {"charges": "0/-1", "above_valence_band_eV": null, "below_conduction_band_eV": null}], "formation_energy_with_fermi_level_at_valence_band_top_eV": {"+1": null, "0": null, "-1": 4.42}, "formation_energy_with_fermi_level_in_mid_gap_eV": 2.07, "growth_for_these_energies": {"chemical_potentials_from_elements_at_0_K_eV": {"Cl": -1.2, "O": -0.29}, "in_equilibrium_with": ["the phases into which the crystal would decompose, in its place", "elemental Au", "Cl₂ gas at 1000 K and 1 bar", "solid Au₂O₃ from the Materials Project"]}, "unpaired_electrons": {"+1": 0, "0": 1, "-1": 0}}, "ground_state": {"method": "r²SCAN+rVV10", "program": "our DFT code", "energy_above_hull_meV_per_atom": 33, "magnetic_order": "none"}, "notes_on_the_results": {"notes": ["Aligned by the mean electrostatic potential, HSE06's valence-band top lies 0.50 eV below r²SCAN+rVV10's, and its conduction-band bottom 0.45 eV above r²SCAN+rVV10's, whose gap is 1.33 eV with the supercell's settings. These values leave out spin–orbit coupling, which narrows the ground state's gap by 0.14 eV. Unless it is said below, a deep level stays put while those edges move, so its depth changes by that edge's shift.", "The formation energies and levels are from single points in our DFT code with r²SCAN+rVV10, at the same k-point, on the structures that VASP relaxed: the perfect cell's and the defect's at charges of +1, 0 and −1. The elements' energies are our DFT code's too, as the chemical potentials are. The structures, the spins, the orbitals that decide which states count and the relaxation that follows a capture are VASP's. So are r²SCAN's own gap and band edges above.", "At a charge of 0 the electron has a wide orbital made of the band's own states, so that electron's energy is counted from the conduction-band bottom, and moves with it from r²SCAN to HSE06. It isn't clear whether one of its orbitals shifts with a band edge from r²SCAN to HSE06, which leaves its donor level and its acceptor level (between 1.81 and 2.26 eV above the valence-band top) unsettled.", "At a charge of +1, it has 1 Au at 2.26 Å and 1 Se at 2.60 Å, where O had 1 Se at 1.74 Å and 1 Au at 1.99 Å, and lies 0.4 Å off the site, and one Se atom has moved 1.0 Å away from the defect's site. At a charge of 0, with one unpaired electron and 37% of the atoms' spin on one Au, it has 1 Au at 2.25 Å and 1 Se at 2.74 Å, where O had 1 Se at 1.74 Å and 1 Au at 1.99 Å, and lies 0.4 Å off the site, and one Se atom has moved 1.0 Å away from the defect's site. At a charge of −1, it has 1 Au at 2.30 Å and 1 Se at 2.41 Å, where O had 1 Se at 1.74 Å and 1 Au at 1.99 Å, and lies 0.5 Å off the site, and 2 O atoms have moved 0.7 to 0.8 Å away from the defect's site.", "By these energies the crystal can't form from O₂ at 1000 K and 1 bar (−1.10 eV for O), so, of the growths that its competing phases allow, the one that needs the least of that gas is taken, whether or not it is the best. These energies put the crystal 33 meV per atom above its competing phases of other formulas, so it is taken as level with them, which narrows the chemical potentials' range or fixes them.", "These numbers aren't settled, and are only for information. With the Fermi level at the valence-band top, the formation energy came out at 2.60 eV at a charge of 0.", "The supercell's shape and volume were held, and the strain around this Cl reaches its images, so the formation energies may be too high or too low.", "At one or more charges, the potentials at the distant atoms, on which the correction for the supercell's size is aligned, disagree among themselves. So that correction is unusually uncertain there, and the values that it's likeliest to spoil aren't given.", "The remaining notes are on the crystal's structure and ground state.", "The crystal's relaxation moved far from the starting structure.", "Learned potentials relaxed some other structures of this formula and put them higher, and DFT didn't calculate them, so one may still be lower."]}, "run_times": {"this_property": ["Our DFT code, r²SCAN single point (10 atoms, 72 k-points): 12 s on 4 vCPUs (AMD EPYC).", "Our DFT code, r²SCAN single point (10 atoms, 280 k-points): 10 s on 16 vCPUs (AMD EPYC).", "Our DFT code, r²SCAN single point with band energies (10 atoms, 72 k-points, bands at 239 k-points): 7 s on 16 vCPUs (AMD EPYC).", "Our DFT code, r²SCAN single point with band energies (10 atoms, 72 k-points, bands at 67 k-points): 24 s on 4 vCPUs (AMD EPYC).", "Our DFT code, HSE06 single point with band energies (10 atoms, 108 k-points, bands at 6 k-points): 2.3 min on 16 vCPUs (AMD EPYC).", "Our DFT code, r²SCAN single point with band energies (10 atoms, 126 k-points, bands at 4 k-points): 14 s on 4 vCPUs (AMD EPYC).", "Our DFT code, r²SCAN DFPT Γ-point phonons, permittivity and Born charges with their ground state (10 atoms, 168 k-points, further k-points of its own for the field's response): 67 s on 16 vCPUs (AMD EPYC).", "pydefect, finite-size charge corrections, 14 runs: 2 to 3 s each on 4 vCPUs (AMD EPYC), summing to 33 s.", "Our DFT code, r²SCAN+rVV10 single point, 4 runs (60 atoms, 1 k-point): from 24 s (charged cell) to 49 s (spin-polarised) on 4 vCPUs (Intel Xeon), summing to 2.0 min.", "Our DFT code, r²SCAN+rVV10 single point with band energies (10 atoms, 126 k-points, bands at 4 k-points): 15 s on 4 vCPUs (Intel Xeon).", "Its runs, timed or not, include those on the perfect crystal, and any on an element, but not those behind its hull of competing phases."]}}